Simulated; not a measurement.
{"formula": "MgPt2Ge", "space_group": "Cmcm", "property": "plasma frequency and Fermi velocity", "method": {"name": "r²SCAN", "program": "The DFT code and BoltzTraP2 26.3.1", "known_error": "In our tests on 28 metals, its plasma frequencies missed the measured ones by 13% in the median and were mostly too high, most of all in the magnets Fe and FeSn, at 1.7 and 2.6 times the measured."}, "notes": ["BoltzTraP2 interpolated the bands from 700 irreducible k-points. The sums over the Fermi surface are at 300 K, without spin–orbit coupling. The plasma frequency is Drude's, unscreened. All electrons are taken to have one mean free path λ, which isn't calculated. Correlations that make electrons heavier are left out."], "values": {"plasma_frequency_eV": 5.01, "rms_fermi_velocity_1e5_m_per_s": 8.35, "resistivity_times_mean_free_path_1e-16_ohm_m2": 16.9, "lowest_plasma_frequency_eV": 3.75, "highest_plasma_frequency_eV": 5.87, "resistivity_times_mean_free_path_along_best_axis_1e-16_ohm_m2": 12.0, "resistivity_times_mean_free_path_along_worst_axis_1e-16_ohm_m2": 31.6}, "structure": {"cell": {"a": 3.398, "b": 10.636, "c": 7.129}, "sites": [["Mg", "4c", 0, 0.0284, 0.25], ["Pt", "8f", 0, 0.3705, 0.0448], ["Ge", "4c", 0, 0.7555, 0.25]], "relaxed_in": "r²SCAN", "starting_structure": "a calculated one from the Alexandria database"}, "ground_state": {"method": "r²SCAN", "program": "dft", "energy_above_hull_meV_per_atom": 48, "magnetic_order": "none"}, "notes_on_the_results": {"notes": ["The plasma frequency is 5.87 eV along a, 5.18 along c and 3.75 along b, with a root mean square of 5.01. On their own k-mesh, these sums have 0.22 states per eV and atom at the Fermi level.", "The resistivity times λ is 12.0 × 10⁻¹⁶ Ω m² along a, 15.9 along c and 31.6 along b, with a harmonic mean of 16.9."]}, "run_times": {"this_property": ["r²SCAN single point with band energies (8 atoms, 400 k-points, bands at 120 k-points): 20 s on 4 vCPUs (AMD EPYC).", "r²SCAN single point with band energies, 4 runs (8 atoms, 400 k-points): from 11 s (bands at 285 k-points) to 14 s (bands at 700 k-points) on 16 vCPUs (AMD EPYC), summing to 51 s.", "BoltzTraP2, band interpolation and Boltzmann transport, 3 runs (8 atoms): from 11 s (5 bands, 120 irreducible k-points) to 15 s (5 bands, 700 irreducible k-points) on 4 vCPUs (AMD EPYC), summing to 39 s.", "Together these used 18 vCPU-minutes."]}}